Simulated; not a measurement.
{"formula": "K6TeCl4", "space_group": "Cmcm", "property": "orbital make-up of the electronic states", "method": {"name": "r²SCAN+rVV10, with Löwdin's projections of the states", "program": "our DFT code", "known_error": "In our tests on 61 crystals, our DFT code and VASP agreed within 0.05 eV on a centre and 1 point on a share nine times in ten, but another choice of orbitals often changes a share by 10 to 60% of itself, and typically moves a centre by 0.1 eV, or by 0.3 for an early metal's d and 0.7 for a metal's p."}, "notes": ["Our DFT code projects the states on free atoms' orbitals, made orthogonal by Löwdin's method, and our own script averages over energy, so counts and shares are approximate.", "A shell's centre is the mean energy of the middle 80% of its filled states, over all its element's atoms, and its marks are the means around their 10% and 90% points. Its count includes its share of the bonds, so a formally empty shell has one too.", "Energies are from the valence-band top, and states are counted down to −17 eV. A shell may have gaps between its marks, so its centre is a mean and needn't be a level. Weight in a distant band can pull a mark far out, and the centre too.", "The shares of the highest filled and the lowest empty state are means over any states that are degenerate with them. Those within 0.3 eV can differ, since a flatter band nearby can outweigh that state.", "These states are calculated without spin–orbit coupling, which would split Te 5p.", "The remaining notes are on the crystal's structure and ground state.", "The gap in r²SCAN+rVV10 is typically 20 to 30% too narrow, by our tests."], "caution": "Some of these results are doubtful; see the notes after them.", "structure": {"cell": {"a": 4.655, "b": 14.172, "c": 22.413}, "sites": [["K", "4a", 0, 0, 0], ["K", "4c", 0, 0.1715, 0.25], ["K", "8f", 0, 0.2657, 0.5889], ["K", "8f", 0, 0.4529, 0.1606], ["Te", "4c", 0, 0.8412, 0.25], ["Cl", "8f", 0, 0.0939, 0.1234], ["Cl", "8f", 0, 0.3618, 0.0377]], "relaxed_in": "r²SCAN+rVV10", "starting_structure": "a calculated one from the Alexandria database"}, "values": {"filled_shells": {"K 3p": {"electrons_per_atom": 6.0, "centre_eV": -14.22, "lower_mark_eV": -14.3, "upper_mark_eV": -14.1}, "Te 5s": {"electrons_per_atom": 1.8, "centre_eV": -9.25, "lower_mark_eV": -9.3, "upper_mark_eV": -9.2}, "Te 5p": {"electrons_per_atom": 5.4, "centre_eV": -0.86, "lower_mark_eV": -1.2, "upper_mark_eV": -0.3}, "Cl 3p": {"electrons_per_atom": 5.8, "centre_eV": -3.81, "lower_mark_eV": -4.2, "upper_mark_eV": -3.5}}, "shares_within_0.3_eV_of_the_valence_band_top_percent": {"Te 5p": 95, "the rest": 4}, "shares_within_0.3_eV_of_the_conduction_band_bottom_percent": {"Te 5s": 9, "Te 5p": 2, "Cl 3p": 2, "the rest": 87}, "shares_of_the_highest_filled_state_percent": {"Te 5p": 97, "the rest": 3}, "shares_of_the_lowest_empty_state_percent": {"Te 5s": 9, "Cl 3p": 1, "the rest": 90}}, "ground_state": {"method": "r²SCAN+rVV10", "program": "our DFT code", "energy_above_hull_meV_per_atom": 37, "magnetic_order": "none"}, "notes_on_the_results": {"notes": ["The highest energy at which K 3p holds most of the states is −13.93 eV, and the next band begins 4.60 eV above that.", "The rest of the states lies in shells that aren't named, such as most elements' outer s, or in no orbital, as between the atoms. At the conduction-band bottom it is so large that the named shells are a poor description. Most metals' empty p shells aren't projected on, so their neighbours' counts and shares take in part of that weight."]}, "run_times": {"this_property": ["Our DFT code, r²SCAN+rVV10 single point with density of states (22 atoms, 108 k-points, 507-point k-mesh for the density of states): 1.8 min on 16 vCPUs (Intel Xeon)."]}}